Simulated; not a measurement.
{"formula": "CaAg2SnS4", "space_group": "I222", "property": "spin–orbit splittings at the band edges", "method": {"name": "r²SCAN with spin–orbit coupling", "program": "dft", "known_error": "In our tests on 11 semiconductors with no atom heavier than tellurium, r²SCAN's split-off energies were typically 5% under the measured ones (in Carrier and Wei, arXiv:cond-mat/0403409), while its gaps are usually too narrow, and its spin splittings have had only one test against measurement (Sakano et al., arXiv:1205.3005)."}, "notes": ["The bands, and so the gap, were made self-consistent with spin–orbit coupling, with no atom moved.", "Coordinates of k are in the reciprocal axes of the conventional cell.", "The remaining notes are on the crystal's structure and ground state.", "r²SCAN puts Cu's and Ag's filled d levels too high, so such a compound's gap is typically 0.6 to 1.1 eV too narrow, and can close."], "structure": {"cell": {"a": 6.885, "b": 7.233, "c": 7.618}, "sites": [["Ag", "4g", 0, 0.2949, 0], ["Ca", "2b", 0.5, 0, 0], ["Sn", "2c", 0, 0, 0.5], ["S", "8k", 0.2, 0.203, 0.6734]], "relaxed_in": "r²SCAN", "starting_structure": "a calculated one from the Alexandria database"}, "values": {"r²SCAN_gap_without_the_coupling_eV": 0.69, "r²SCAN_gap_with_the_coupling_eV": 0.68, "valence_top_at": "zone-boundary point k = (0, 0, 1)", "conduction_bottom_at": "Γ", "valence_spin_splitting_meV": 0, "valence_spin_splitting_coefficient_α_eV_Å": "under 0.05", "conduction_spin_splitting_meV": 0, "conduction_spin_splitting_coefficient_α_eV_Å": "under 0.05"}, "ground_state": {"method": "r²SCAN", "program": "dft", "energy_above_hull_meV_per_atom": 53, "magnetic_order": "none"}, "notes_on_the_results": {"notes": ["Without the coupling, neither edge is a threefold level that lies clear of the other bands, so no split-off energy is given.", "Spins at the valence edge: the band's two branches lie within 1 meV of each other. Near the zone-boundary point k = (0, 0, 1) they have no splitting that is linear in k, or one with a coefficient under 0.05 eV Å. The fit gives about 0.038, which is too small to be resolved here.", "Spins at the conduction edge: the band's two branches lie within 1 meV of each other. Near Γ they have no splitting that is linear in k, or one with a coefficient under 0.05 eV Å. The fit gives about 0.027, which is too small to be resolved here."]}, "run_times": {"this_property": ["r²SCAN+SOC single point with band energies (8 atoms, 96 k-points, with a search for the band edges over many further k-points): 18 s on 16 vCPUs (AMD EPYC)."]}}